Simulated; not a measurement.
{"formula": "Sr4PtTi3O12", "space_group": "P4/m", "property": "band gap under pressure", "method": {"name": "r²SCAN, from cells of slightly less and more volume with the shape and atoms relaxed, at 0 K", "program": "dft", "known_error": "In our tests of r²SCAN on nine mostly stiff crystals without moments, the gap's dE/d ln V was on average 1.0 eV from the measured one and its dE/dP 7 meV per GPa, though a soft crystal's error per GPa can be many times that."}, "notes": ["The slopes leave out spin–orbit coupling, which can change them.", "The remaining notes are on the crystal's structure and ground state.", "In our tests on compounds of Rh, Ir, Pd, Pt or Au with oxygen or a halogen, the gap in r²SCAN was typically 30 to 50% narrower than HSE06's, which may itself be too wide."], "caution": "Some of these results are doubtful; see the notes after them.", "structure": {"cell": {"a": 5.524, "c": 7.861}, "sites": [["Sr", "4i", 0, 0.5, 0.2533], ["Pt", "1a", 0, 0, 0], ["Ti", "1b", 0, 0, 0.5], ["Ti", "1c", 0.5, 0.5, 0], ["Ti", "1d", 0.5, 0.5, 0.5], ["O", "2g", 0, 0, 0.2536], ["O", "2h", 0.5, 0.5, 0.2508], ["O", "4j", 0.2194, 0.2879, 0], ["O", "4k", 0.2347, 0.7345, 0.5]], "relaxed_in": "r²SCAN", "starting_structure": "a guess, made by putting other elements into another crystal's structure, and relaxing or resizing it with learned potentials"}, "values": {"gap_slope_with_pressure_meV_per_GPa": 15.8, "gap_slope_with_log_volume_eV": -2.97, "least_direct_gap_slope_with_log_volume_eV": null, "hydrostatic_bulk_modulus_GPa": 188}, "ground_state": {"method": "r²SCAN", "program": "dft", "energy_above_hull_meV_per_atom": 0, "band_gap_eV": 1.48, "band_gap_with_spin_orbit_eV": 1.43, "magnetic_order": "none"}, "notes_on_the_results": {"notes": ["With 2% less and more volume (steps of 0.02 in ln V), and the shape and atoms relaxed, the pressure changes by +3.93 and −3.59 GPa, which is a bulk modulus of 188 GPa. Each 1% of volume changes a by 0.36% and c by 0.28%.", "The r²SCAN gap changes by +59 meV when squeezed and by −60 meV when stretched, so dE/d ln V is −2.97 eV and dE/dP is 15.8 meV per GPa.", "The least direct gap is given no slope, since the cell folds the bands of a smaller one.", "Its elastic constants didn't settle whether the structure is mechanically stable, and these results are for it with its symmetry kept.", "The remaining notes are on the crystal's structure and ground state.", "The crystal's relaxation began in space group P-1 with 20 atoms in the primitive cell, and ended within 0.03 Å of the higher symmetry of space group P4/m."]}, "run_times": {"this_property": ["r²SCAN relaxation in a fixed cell, 11 runs (20 atoms, 150 k-points): from 24 s (5 steps) to 57 s (10 steps) on 16 vCPUs (AMD EPYC), summing to 6.7 min.", "r²SCAN single point with band energies, 3 runs (20 atoms, 36 k-points, bands at 67 k-points): 10 to 11 s each on 16 vCPUs (AMD EPYC), summing to 32 s.", "Together these used 1.9 vCPU-hours."]}}